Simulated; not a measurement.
{"formula": "HfTaSb", "space_group": "I4/mmm", "property": "relaxed structure and formation energy", "method": {"name": "r²SCAN", "program": "dft", "known_error": "On compounds other than oxides and halides in our tests, it missed measured formation enthalpies by 0.06 eV per atom and volumes by 1.6% on average. Its competing phases and elements may have used any of our builds. Put on one zero, their energies agreed within 0.13 meV per atom in nine of ten, but about one magnetic run in fifty ended in another state."}, "notes": ["A learned potential took the relaxation's first steps, and DFT finished it. No distortion of lower symmetry was looked for, except any that an order of spins or orbitals brings, so the crystal may be unstable against one.", "The values with spin–orbit coupling rest on a further run, with no atom moved. All the others leave it out.", "The hull is built from a list of measured and predicted phases of these elements, in the same method. Most of those were relaxed by a learned potential and then loosely by DFT, which in a few left the potential's cell as it was.", "In our tests the cohesive energies of 22 transition metals missed by 0.4 eV per atom on average, and a compound carries its elements' errors in proportion.", "The states at the Fermi level are averaged over about 0.1 eV.", "The formation energy is relative to hcp Hf, bcc Ta and rhombohedral Sb.", "Our list of phases has no other structure of this formula, so none was compared."], "structure": {"cell": {"a": 4.122, "c": 14.655}, "sites": [["Hf", "4e", 0, 0, 0.1603], ["Ta", "4c", 0, 0.5, 0], ["Sb", "4e", 0, 0, 0.3583]], "relaxed_in": "r²SCAN", "before_relaxation": {"source": "a guess, made by putting other elements into a structure that a learned potential had relaxed, and scaling its cell", "space_group": "I4/mmm", "cell": {"a": 4.118, "c": 15.027}, "sites": [["Hf", "4e", 0, 0, 0.1663], ["Ta", "4c", 0, 0.5, 0], ["Sb", "4e", 0, 0, 0.3621]]}}, "values": {"formation_energy_eV_per_atom": -0.406, "energy_above_hull_meV_per_atom": 17, "cohesive_energy_eV_per_atom": 6.03, "band_gap_eV": 0.0, "states_at_fermi_level_per_eV_per_atom": 0.4, "unenhanced_sommerfeld_coefficient_mJ_per_K2_per_mol_of_atoms": 0.93, "density_g_per_cm3": 12.84, "volume_Å3_per_atom": 20.75, "magnetic_order": "none", "formation_energy_with_spin_orbit_eV_per_atom": -0.414, "band_gap_with_spin_orbit_eV": 0.0, "states_at_fermi_level_with_spin_orbit_per_eV_per_atom": 0.39, "dimensions_of_bonding": 3, "is_polar": false, "nearest_neighbours_Å": {"Hf–Sb": 2.9, "Ta–Ta": 2.91}, "neighbours": {"Hf": "5 Sb (1 at 2.90 and 4 at 2.93 Å) and 4 Ta at 3.13 Å", "Ta": "4 Ta at 2.91 Å, 4 Sb at 2.93 Å and 4 Hf at 3.13 Å [cuboctahedron]", "Sb": "5 Hf (1 at 2.90 and 4 at 2.93 Å) and 4 Ta at 2.93 Å"}, "shortest_distances_of_other_pairs_Å": {"Hf–Hf": 3.92}, "lowest_mixture_of_other_formulas": [{"formula": "HfTa2Sb", "space_group": "Cmcm", "share_of_atoms": 0.667, "formation_energy_eV_per_atom": -0.323, "structure_is_by_analogy": true}, {"formula": "HfSb", "space_group": "Cmcm", "share_of_atoms": 0.333, "formation_energy_eV_per_atom": -0.624, "structure_is_from": "the Materials Project"}], "energy_above_that_mixture_meV_per_atom": 17}, "notes_on_the_results": {"notes": ["No lower state came from starting with parallel or opposed spins."]}, "run_times": {"relaxation_and_ground_state": ["The learned potential PET-MAD, first guess at the structure, which DFT may not use (6 atoms): 11 s on 4 vCPUs (Intel Xeon).", "r²SCAN single point, 11 runs: from 6 s (6 atoms, 288 k-points, light settings) to 29 s (12 atoms, 144 k-points, spin-polarised, light settings) on 4 vCPUs (AMD EPYC), summing to 2.7 min.", "r²SCAN single point (12 atoms, 144 k-points, spin-polarised, light settings): 19 s on 16 vCPUs (AMD EPYC).", "r²SCAN relaxation (6 atoms, 400 k-points, 6 steps): 22 s on 4 vCPUs (AMD EPYC).", "r²SCAN single point with band energies (6 atoms, 400 k-points, bands at 172 k-points): 26 s on 4 vCPUs (AMD EPYC).", "r²SCAN single point with density of states (6 atoms, 147 k-points, 1,176-point k-mesh for the density of states): 14 s on 4 vCPUs (AMD EPYC).", "r²SCAN+SOC single point with density of states (6 atoms, 147 k-points, 1,176-point k-mesh for the density of states): 13 s on 16 vCPUs (AMD EPYC).", "Together these used 24 vCPU-minutes."]}}